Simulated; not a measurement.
{"formula": "La2SnSe4", "space_group": "C2/m", "property": "Mössbauer parameters", "of": {"nucleus": "119Sn"}, "method": {"name": "r²SCAN+rVV10", "program": "dft", "known_error": "In our tests its isomer shifts missed 27 measured ones by 0.12 mm/s on average, and its splittings were typically a quarter off, and too large for tin(II)."}, "notes": ["The parameters are for atoms at rest. Velocities are for the γ ray of 23.87 keV. The splitting has the sign of eQVzz, for the excited level's tabulated quadrupole moment Q of −132 mb (Stone, IAEA, INDC(NDS)-0833, 2021).", "The isomer shift is against CaSnO₃ or SnO₂, from the density at the nucleus by a straight line that is fitted to the measured shifts of 27 sites. How well it ranks similar crystals hasn't been tested.", "Spin–orbit coupling is left out, which can move the gradients at and beside Sn. In our tests it moved some heavy elements' by next to nothing, and Bi's in Bi₂Se₃ by over half.", "The remaining notes are on the crystal's structure and ground state.", "The gap in r²SCAN+rVV10 is typically 20 to 30% too narrow, by our tests."], "structure": {"cell": {"a": 15.11, "b": 4.352, "c": 7.679, "beta": 117.2}, "sites": [["La", "4i", 0.2826, 0, 0.2888], ["Sn", "2a", 0, 0, 0], ["Se", "4i", 0.1224, 0, 0.4307], ["Se", "4i", 0.3574, 0, 0.99]], "relaxed_in": "r²SCAN+rVV10", "starting_structure": "a calculated one from the Alexandria database"}, "values": {"sites": {"Sn": {"isomer_shift_mm_per_s": 3.92, "quadrupole_splitting_mm_per_s": 0.38, "Vzz_1e21_V_per_m2": -4.63, "asymmetry": 0.07, "Vzz_axis": "at 30° to its shortest bond (to Se)"}}}, "ground_state": {"method": "r²SCAN+rVV10", "program": "dft", "energy_above_hull_meV_per_atom": 146, "magnetic_order": "none"}, "notes_on_the_results": {"notes": ["By Löwdin's projections, Sn's valence shell holds 1.89 s and 1.64 p electrons, of which the p orbital along the axis of Vzz holds 0.58 electrons, and the two across it 0.53 each on average. These counts move charge from anions to cations, so they compare only between sites with like neighbours, and to about 0.03 electron. In our tests an imbalance of under 0.2 electron followed the gradient poorly. In a few test crystals an s electron was worth about +3.6 mm/s of shift, and a p electron −0.4.", "The remaining notes are on the crystal's structure and ground state.", "Another structure of this formula, one built by analogy in space group I-42d, lies 106 meV per atom below the crystal."]}, "run_times": {"this_property": ["r²SCAN+rVV10 single point with electric field gradients (7 atoms, 200 k-points): 26 s on 4 vCPUs (AMD EPYC).", "r²SCAN+rVV10 single point (7 atoms, 200 k-points): 44 s on 4 vCPUs (AMD EPYC).", "Together these used 4.7 vCPU-minutes."]}}